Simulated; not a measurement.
{"material": "amorphous SiO₂/largely crystalline HfO₂ with an oxide layer of 75% W and 25% Nb", "family": "dipole layers between amorphous silica and largely crystalline hafnia", "design": {"dopant": "W", "codopant": "Nb", "share": 25}, "added_cations_1e14_per_cm2": {"Nb": 1.81, "W": 5.44}, "method": "Learned potentials made this structure. NEP89 quenched the two films, and PET-MAD relaxed them, and then, with every mass set to 25 u, melted the middle of the stack at 5000 K, held it at 3200 K for 4.5 ps, cooled it to 1400 K in 9 ps and then to 100 K, and relaxed it. r²SCAN at 500 eV (PAW, Γ point, dipole correction) then relaxed it for up to 12 steps, towards 0.12 eV/Å. Atoms tagged 0 stayed where the potentials put them, and those tagged 2 moved as one body. The undoped stacks' and crystalline oxides' values were calculated beforehand in the DFT code, with the same PAW files. A threshold shift is the vacuum step of a blank, which is the same stack with a layer of HfO₂, less this stack's.", "check_against_measurements": "This method missed its check: for six elements, differences between mean shifts were 0.32 V off, where 0.25 was allowed and predicting no change gives 0.44. That supports a large change's direction, and not its size. The other quantities are unchecked. No measured shift was compared for Nb. No measured shift was compared for W.", "limits": "There is no silicon channel, gate metal or fixed charge, and the layer was put at the interface by hand. The potentials have no explicit long-range electrostatics. PET-MAD's energies favour large dipoles more than r²SCAN's do, so it probably exaggerates differences between layers. The slab's free faces can set its gap. The melt's height is fixed by an assumed volume for each oxide, which the added thickness mostly repeats.", "note": "This is one small glass. Its step scatters from glass to glass by 0.6 to 1.2 V, depending on the layer, so only the mean of many is a prediction. A state's shares are as the DFT code divides it among the atoms, and another division would give other shares.", "zero_of_the_shifts": "The blank only adds HfO₂ to HfO₂, which should shift nothing, yet its vacuum step lies 0.26 ± 0.05 V from that of the stack with no layer, for an unknown cause. So the zero of these shifts is unsure by about that much, and those from the blank were mostly more negative than the measured ones. This layer's mean shift is negative from the blank and positive from the stack with no layer, so the calculation doesn't show which way it moves a threshold.", "threshold_shift_of_all_cells_V": {"mean": -0.154, "standard_error": 0.077, "cells": 127, "mean_from_the_stack_with_no_layer": 0.11}, "r2SCAN": {"vacuum_step_hafnia_less_silica_eV": -1.996, "slab_gap_eV": 2.596, "highest_filled_state_shares": {"Si": 0.01, "O": 0.95, "Hf": 0.02, "W": 0.01, "Nb": 0.02}, "lowest_empty_state_shares": {"Si": 0.0, "O": 0.37, "Hf": 0.07, "W": 0.55, "Nb": 0.01}, "threshold_shift_V": -0.405, "largest_force_left_eV_per_angstrom": 0.44, "dopants": {"Nb": {"effective_coordination_number": 4.16, "oxygen_bond_angstrom": 1.883, "share_of_its_oxygens_on_Si": 0.33, "share_of_its_oxygens_on_Hf": 0.33}, "W": {"effective_coordination_number": 4.71, "oxygen_bond_angstrom": 1.852, "share_of_its_oxygens_on_Si": 0.07, "share_of_its_oxygens_on_Hf": 0.64}}, "Si_O_Si_bridges": 45, "oxygens_on_one_Si": 6, "O_O_bonds": 0}, "structure_from_the_learned_potentials": {"cell_angstrom": [10.5, 10.5, 31.0], "elements": "Si O O O O O Si Si Si O O Si O O O O Si O Si O O Si Si O O O Si O O Si O O Si Si O Si O Si O O Si Si Si O O O O O Si O O O O O O O O O Si O O O Si O Si O Si O O O Si O Hf Hf Hf O O O O O O O O O O O O Hf Hf Hf O O Hf Hf Hf O Hf Hf O Hf Hf O O O O O Hf O O O Hf Hf O Hf O O O Hf O Hf O O O O O O O O Hf O O O O O O Hf Hf Hf O Hf O O O O O W W O O O W Nb O O W O O O O Nb O O O W O O W O O O O O O O O", "tags": "1110001011101001010110000001010001111000110010010101001010110110100101012222112221122111111211222121212111221111211122122111122222122121222111221111111111111111111111111111111", "positions_angstrom": [[9.829, 6.311, 11.051], [9.06, 5.228, 10.104], [2.018, 9.518, 10.821], [1.648, 9.165, 5.848], [3.771, 7.743, 5.47], [7.476, 1.032, 6.111], [2.422, 2.204, 12.108], [8.667, 5.42, 8.524], [4.663, 5.835, 15.069], [1.551, 0.891, 12.527], [5.333, 3.591, 11.518], [5.131, 8.196, 6.257], [10.016, 9.472, 12.164], [7.151, 5.95, 8.404], [3.136, 3.356, 7.413], [9.356, 7.742, 10.417], [9.757, 3.975, 6.502], [5.925, 6.133, 16.013], [4.71, 3.02, 7.385], [3.478, 1.857, 10.878], [2.104, 4.406, 9.469], [0.182, 9.459, 6.464], [2.316, 7.725, 6.166], [6.136, 0.165, 8.133], [9.752, 8.157, 6.127], [8.655, 4.036, 7.69], [6.038, 0.501, 6.574], [7.88, 8.312, 12.582], [9.465, 2.635, 5.697], [1.894, 4.759, 11.028], [4.958, 1.707, 6.447], [1.26, 6.576, 5.747], [10.224, 6.617, 6.312], [3.56, 8.969, 10.925], [3.408, 2.884, 13.221], [4.999, 2.39, 10.489], [3.414, 5.162, 15.783], [5.891, 5.716, 7.415], [1.317, 1.88, 8.715], [0.708, 3.971, 7.219], [6.206, 10.418, 9.758], [4.297, 4.156, 12.64], [0.189, 0.71, 8.874], [9.818, 6.382, 7.883], [7.588, 9.677, 10.285], [0.458, 9.828, 8.04], [9.933, 0.17, 5.748], [6.173, 1.288, 10.623], [9.016, 1.282, 6.464], [1.349, 3.356, 11.673], [6.062, 6.858, 6.241], [10.428, 0.558, 10.421], [9.345, 1.273, 8.085], [4.539, 5.926, 8.307], [3.548, 7.547, 10.15], [2.402, 7.455, 7.776], [8.324, 9.5, 14.722], [9.585, 5.311, 5.574], [0.804, 10.311, 11.559], [3.251, 5.128, 11.835], [4.741, 8.423, 7.828], [2.04, 4.981, 18.193], [8.619, 8.904, 11.286], [5.104, 2.772, 8.93], [4.147, 8.772, 14.049], [5.697, 9.625, 5.751], [1.774, 3.389, 8.284], [0.916, 6.028, 11.024], [5.662, 4.224, 6.816], [5.104, 4.916, 13.786], [3.788, 7.325, 8.583], [4.799, 9.73, 10.218], [4.336, 4.535, 25.09], [7.836, 9.788, 25.108], [6.085, 1.871, 23.993], [7.836, 0.756, 23.716], [2.574, 7.482, 21.91], [4.238, 1.608, 20.095], [6.087, 8.493, 25.477], [4.337, 3.282, 23.505], [7.839, 8.537, 23.523], [7.831, 5.286, 20.266], [7.886, 2.158, 20.124], [6.083, 5.682, 25.523], [6.082, 0.436, 25.529], [1.969, 4.802, 21.221], [6.038, 2.03, 21.857], [5.922, 5.881, 20.316], [2.642, 6.045, 19.672], [7.712, 5.51, 16.701], [6.291, 7.269, 21.758], [4.336, 0.755, 23.708], [9.706, 5.912, 19.884], [0.801, 8.594, 21.342], [4.335, 9.789, 25.105], [0.835, 0.756, 23.709], [0.835, 4.536, 25.096], [7.915, 3.636, 21.492], [4.338, 8.534, 23.522], [2.523, 0.73, 19.219], [7.834, 4.535, 25.094], [0.111, 3.952, 19.67], [2.585, 0.439, 25.526], [9.783, 4.638, 21.768], [6.232, 1.44, 18.174], [4.667, 2.964, 16.332], [2.587, 7.125, 24.002], [9.582, 3.243, 25.469], [9.682, 2.203, 21.895], [7.862, 10.093, 19.849], [4.323, 3.202, 21.394], [7.939, 8.69, 21.398], [9.588, 8.495, 25.479], [4.182, 8.813, 21.429], [9.378, 0.586, 18.143], [0.242, 9.688, 19.59], [7.836, 6.01, 23.71], [9.585, 1.874, 23.997], [2.65, 2.157, 17.941], [9.587, 7.126, 24.004], [2.587, 5.684, 25.523], [9.58, 9.94, 21.766], [6.008, 9.804, 21.523], [9.566, 7.347, 21.815], [2.543, 9.863, 20.969], [2.587, 3.243, 25.461], [0.831, 3.283, 23.511], [9.587, 0.438, 25.53], [2.586, 1.872, 23.992], [7.835, 3.283, 23.508], [2.478, 2.453, 21.923], [9.585, 5.683, 25.523], [0.837, 6.008, 23.709], [6.805, 1.099, 15.739], [0.836, 8.534, 23.522], [6.194, 0.847, 20.168], [0.836, 9.79, 25.104], [6.086, 7.126, 24.002], [6.084, 3.241, 25.462], [9.561, 0.877, 20.304], [6.024, 4.462, 21.736], [0.955, 1.701, 20.169], [4.337, 6.008, 23.705], [2.586, 8.496, 25.476], [0.44, 8.363, 14.64], [9.261, 9.298, 18.264], [1.386, 9.559, 15.931], [2.956, 9.496, 14.903], [7.73, 9.174, 17.175], [9.584, 6.374, 12.667], [4.87, 8.188, 18.163], [2.537, 3.751, 16.81], [8.561, 6.719, 15.25], [7.615, 3.614, 16.038], [6.845, 9.873, 15.619], [2.202, 9.95, 17.538], [4.316, 7.306, 20.061], [4.238, 4.712, 20.009], [8.783, 7.91, 19.496], [9.257, 7.765, 13.944], [10.455, 8.691, 17.071], [5.601, 9.514, 14.268], [0.92, 7.09, 19.895], [6.251, 2.845, 17.05], [4.176, 7.254, 14.468], [6.358, 4.272, 18.143], [0.77, 3.419, 21.285], [3.85, 8.882, 12.488], [4.654, 9.676, 19.258], [9.139, 5.746, 17.991], [5.312, 9.108, 16.68], [0.679, 0.522, 15.509], [3.392, 7.316, 17.796], [6.279, 7.103, 18.515], [1.169, 3.443, 15.836]]}, "structure_after_r2SCAN": {"cell_angstrom": [10.5, 10.5, 31.0], "elements": "Si O O O O O Si Si Si O O Si O O O O Si O Si O O Si Si O O O Si O O Si O O Si Si O Si O Si O O Si Si Si O O O O O Si O O O O O O O O O Si O O O Si O Si O Si O O O Si O Hf Hf Hf O O O O O O O O O O O O Hf Hf Hf O O Hf Hf Hf O Hf Hf O Hf Hf O O O O O Hf O O O Hf Hf O Hf O O O Hf O Hf O O O O O O O O Hf O O O O O O Hf Hf Hf O Hf O O O O O W W O O O W Nb O O W O O O O Nb O O O W O O W O O O O O O O O", "tags": "1110001011101001010110000001010001111000110010010101001010110110100101012222112221122111111211222121212111221111211122122111122222122121222111221111111111111111111111111111111", "positions_angstrom": [[9.755, 6.241, 11.076], [9.047, 5.166, 10.09], [1.963, 9.582, 10.695], [1.648, 9.165, 5.848], [3.771, 7.743, 5.47], [7.476, 1.032, 6.111], [2.394, 2.18, 12.089], [8.667, 5.42, 8.524], [4.423, 5.778, 15.102], [1.541, 0.858, 12.51], [5.31, 3.582, 11.534], [5.131, 8.196, 6.257], [9.987, 9.486, 12.119], [7.151, 5.95, 8.404], [3.136, 3.356, 7.413], [9.29, 7.679, 10.474], [9.757, 3.975, 6.502], [5.686, 6.236, 16.005], [4.71, 3.02, 7.385], [3.459, 1.861, 10.859], [2.054, 4.426, 9.472], [0.182, 9.459, 6.464], [2.316, 7.725, 6.166], [6.136, 0.165, 8.133], [9.752, 8.157, 6.127], [8.655, 4.036, 7.69], [6.038, 0.501, 6.574], [7.808, 8.277, 12.601], [9.465, 2.635, 5.697], [1.841, 4.739, 11.036], [4.958, 1.707, 6.447], [1.26, 6.576, 5.747], [10.224, 6.617, 6.312], [3.464, 8.955, 10.921], [3.371, 2.861, 13.207], [4.986, 2.385, 10.484], [3.374, 4.918, 15.921], [5.891, 5.716, 7.415], [1.317, 1.88, 8.715], [0.708, 3.971, 7.219], [6.18, 10.388, 9.773], [4.248, 4.138, 12.634], [0.189, 0.71, 8.874], [9.818, 6.382, 7.883], [7.562, 9.649, 10.314], [0.458, 9.828, 8.04], [9.933, 0.17, 5.748], [6.139, 1.265, 10.631], [9.016, 1.282, 6.464], [1.314, 3.324, 11.66], [6.062, 6.858, 6.241], [10.386, 0.626, 10.416], [9.345, 1.273, 8.085], [4.539, 5.926, 8.307], [3.509, 7.536, 10.146], [2.402, 7.455, 7.776], [7.64, 8.865, 14.996], [9.585, 5.311, 5.574], [0.758, 10.326, 11.515], [3.206, 5.106, 11.829], [4.741, 8.423, 7.828], [1.528, 4.757, 17.922], [8.6, 8.88, 11.329], [5.104, 2.772, 8.93], [3.577, 8.611, 14.101], [5.697, 9.625, 5.751], [1.774, 3.389, 8.284], [0.848, 5.996, 11.114], [5.662, 4.224, 6.816], [4.986, 4.926, 13.816], [3.788, 7.325, 8.583], [4.782, 9.693, 10.315], [3.554, 4.539, 25.255], [7.054, 9.792, 25.273], [5.304, 1.875, 24.158], [7.054, 0.76, 23.881], [1.773, 7.528, 22.154], [3.464, 1.62, 20.278], [5.305, 8.497, 25.642], [3.555, 3.286, 23.67], [7.057, 8.541, 23.688], [6.99, 5.251, 20.404], [7.166, 2.159, 20.286], [5.302, 5.687, 25.688], [5.3, 0.441, 25.694], [1.626, 4.578, 21.534], [5.318, 2.081, 22.004], [5.079, 5.91, 20.493], [1.782, 5.686, 19.586], [7.252, 5.167, 16.682], [5.46, 7.296, 21.923], [3.554, 0.759, 23.873], [8.921, 5.919, 20.074], [0.073, 8.53, 21.5], [3.553, 9.794, 25.27], [0.053, 0.76, 23.874], [0.054, 4.541, 25.26], [7.031, 3.614, 21.648], [3.556, 8.539, 23.686], [1.84, 0.65, 19.313], [7.052, 4.539, 25.258], [-0.032, 4.369, 19.852], [1.804, 0.443, 25.691], [9.024, 4.515, 21.749], [5.581, 1.272, 18.318], [4.196, 2.487, 16.201], [1.805, 7.129, 24.167], [8.8, 3.247, 25.633], [9.031, 2.157, 22.036], [7.129, 10.095, 20.045], [3.451, 3.27, 21.528], [7.17, 8.687, 21.561], [8.807, 8.5, 25.644], [3.36, 8.755, 21.576], [8.641, 0.521, 18.268], [-0.449, 9.688, 19.745], [7.054, 6.015, 23.875], [8.803, 1.878, 24.162], [2.09, 1.98, 17.97], [8.805, 7.13, 24.168], [1.806, 5.688, 25.688], [8.827, 9.898, 21.921], [5.201, 9.797, 21.628], [8.783, 7.291, 21.985], [1.737, 9.857, 21.145], [1.805, 3.248, 25.626], [0.049, 3.287, 23.676], [8.805, 0.443, 25.695], [1.804, 1.876, 24.156], [7.053, 3.288, 23.673], [1.646, 2.269, 22.092], [8.804, 5.688, 25.688], [0.055, 6.012, 23.874], [6.438, 0.735, 15.895], [0.054, 8.538, 23.686], [5.426, 0.857, 20.346], [0.054, 9.794, 25.269], [5.304, 7.13, 24.166], [5.302, 3.245, 25.627], [8.814, 0.838, 20.476], [5.152, 4.499, 21.914], [0.17, 1.834, 20.17], [3.555, 6.012, 23.869], [1.804, 8.5, 25.64], [-0.079, 8.087, 14.826], [8.596, 9.246, 18.421], [0.795, 9.371, 16.029], [2.334, 9.277, 14.938], [7.004, 8.976, 17.473], [9.381, 6.19, 12.665], [3.95, 8.13, 18.342], [2.258, 3.498, 16.693], [8.257, 6.13, 15.178], [7.177, 3.253, 16.047], [6.223, 9.51, 15.827], [1.58, 9.803, 17.636], [3.35, 7.207, 20.222], [3.565, 4.614, 19.947], [8.092, 7.891, 19.694], [8.858, 7.4, 14.03], [9.77, 8.646, 17.208], [4.983, 9.371, 14.448], [0.229, 6.984, 20.077], [5.751, 2.503, 17.008], [3.653, 7.08, 14.512], [5.733, 4.047, 17.923], [0.119, 3.352, 21.428], [3.484, 8.763, 12.516], [3.715, 9.649, 19.41], [8.426, 5.585, 18.166], [4.582, 8.944, 16.854], [0.085, 0.312, 15.558], [2.548, 7.172, 17.882], [5.38, 7.124, 18.748], [1.084, 3.198, 15.492]]}, "run_times": ["melt and quench of 2 cells with the learned potential PET-MAD, 64 runs (175 atoms): 2,221 to 6,387 s each on 4 vCPUs (AMD EPYC, Intel Xeon).", "r²SCAN relaxation, 128 runs (175 atoms): 112 to 1,471 s each on 16 vCPUs (AMD EPYC, Intel Xeon).", "HSE06 single point, 4 runs (175 atoms): 628 to 1,194 s each on 16 vCPUs (AMD EPYC, Intel Xeon)."]}